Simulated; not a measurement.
{"formula": "Sr2RuO5", "space_group": "Pnma", "property": "surface energy and band edges", "of": {"face": "(1 0 1)", "termination": "2 O, with Sr at 0.40 Å, O at 0.52 Å and Sr2RuO3 at 1.34 Å beneath it as cut"}, "method": {"name": "r²SCAN on a slab", "program": "dft", "known_error": "Magnets with a gap are untested, and on ten faces of other crystals ionisation energies were on average 0.8 eV too low in r²SCAN and 0.4 eV off in HSE06, and up to 1.7 and 1.1 too low."}, "notes": ["The slab was started in the crystal's magnetic order, and no other was tried at the face.", "The moments are sizes, for each element's outermost atoms, however deep those lie. Each is within a sphere whose radius is about 0.4 of its atom's shortest bond, so a change in that bond at the face changes the value by that alone.", "The cut breaks 22.3 Sr–O (2.47 to 2.76 Å) bonds per nm², for the two new faces together.", "The slab's atoms weren't shaken in DFT, so any distortion that orders the orbitals at the face may have been missed. In our tests with a U on six faces whose ions have a choice of orbitals, shaking lowered two surface energies, by 12 and 23%.", "The slab is bare and stoichiometric. A learned potential (PET-OMat) chose its cut and starting positions, from which r²SCAN relaxed it, with its middle held. A reconstruction may have been missed.", "The remaining notes are on the crystal's structure and ground state.", "r²SCAN can choose the wrong magnetic order, or give one to a crystal that really has none."], "caution": "Some of these results are doubtful; see the notes after them.", "structure": {"cell": {"a": 7.058, "b": 5.542, "c": 10.857}, "sites": [["Sr", "4c", 0.0351, 0.25, 0.2062], ["Sr", "4c", 0.3136, 0.25, 0.9167], ["Ru", "4c", 0.3091, 0.25, 0.5638], ["O", "4a", 0, 0, 0], ["O", "4c", 0.2266, 0.25, 0.3971], ["O", "4c", 0.4657, 0.25, 0.6987], ["O", "8d", 0.1504, 0.0056, 0.6144]], "relaxed_in": "r²SCAN", "starting_structure": "a calculated one from the Alexandria database", "slab": {"atoms": 192, "thickness_A": 17.8, "surface_cell": {"a": 11.08, "b": 12.95, "gamma": 90.1}}}, "values": {"surface_energy_J_per_m2": 0.49, "ionisation_energy_eV": 4.28, "electron_affinity_eV": 4.03, "gap_at_face_eV": 0.26, "tensile_surface_stress_averaged_over_directions_N_per_m": 0.4, "outer_atoms_move_out_from_slab_middle_A": {"O": {"least": -0.28, "greatest": 0.18}}, "moment_within_spheres_of_topmost_atoms_μB": {"Ru": 0.45}, "their_moment_within_spheres_in_the_crystal_μB": {"Ru": 0.93}}, "ground_state": {"method": "r²SCAN", "program": "dft", "energy_above_hull_meV_per_atom": 14, "magnetic_order": "antiferromagnetic"}, "notes_on_the_results": {"notes": ["The surface energy isn't converged with thickness, or else the two slabs' spins or orbitals are in different states: a thinner slab gives 0.57 J/m².", "Relaxed in a learned potential, the crystal itself gains a little by distorting, which may have lowered this surface energy by up to 0.03 J/m².", "A calculation of the band edges in HSE06 failed.", "The remaining notes are on the crystal's structure and ground state.", "In its magnetic order, a distortion shifts atoms by up to 0.01 Å, which is averaged out in the structure that is given.", "Without a U, the gap in r²SCAN of a compound with moments on an open d shell can be several times too narrow.", "The ground state leaves out spin–orbit coupling, which is strong on Ru, and can change or remove the moments, and with them the order and any gap."]}, "run_times": {"this_property": ["The learned potential PET-OMat, first guess at the structure, which DFT may not use (64 atoms): 16 s on 4 vCPUs (AMD EPYC).", "The learned potential PET-OMat, screening and relaxations of candidate slabs, 5 runs: from 11 s (at most 96 atoms) to 13 min (at most 200 atoms, 7 faces) on 16 vCPUs, summing to 23 min.", "r²SCAN relaxation in a fixed cell, 7 runs (spin-polarised, cell with vacuum): from 2.7 min (64 atoms, 8 k-points, 7 steps) to 16 min (192 atoms, 12 k-points, 12 steps) on 16 vCPUs, summing to 56 min.", "r²SCAN relaxation in a fixed cell (192 atoms, 16 k-points, spin-polarised, cell with vacuum, 8 steps): 11 min on 32 vCPUs (AMD EPYC).", "r²SCAN single point, 11 runs (spin-polarised): from 32 s (64 atoms, 6 k-points, cell with vacuum) to 17 min (128 atoms, 25 k-points, cell with vacuum) on 16 vCPUs, summing to 62 min.", "r²SCAN single point (192 atoms, 25 k-points, spin-polarised, cell with vacuum): 12 min on 32 vCPUs (Intel Xeon).", "r²SCAN single point with band energies, 4 runs (spin-polarised): from 31 s (64 atoms, 12 k-points, bands at 1 k-point) to 20 min (192 atoms, 25 k-points, bands at 14 k-points, cell with vacuum) on 16 vCPUs, summing to 30 min.", "r²SCAN single point with band energies (192 atoms, 25 k-points, bands at 12 k-points, spin-polarised, cell with vacuum): 22 min on 32 vCPUs (Intel Xeon).", "HSE06 single point with band energies (64 atoms, 6 k-points, bands at 3 k-points, spin-polarised): 1.9 min on 32 vCPUs (AMD EPYC).", "HSE06 single point, out of memory (128 atoms, 4 k-points, spin-polarised, cell with vacuum): 2.0 min on 16 vCPUs (Intel Xeon).", "HSE06 single point (64 atoms, 6 k-points, spin-polarised, cell with vacuum): 9.3 min on 16 vCPUs (Intel Xeon).", "HSE06 single point (128 atoms, 4 k-points, spin-polarised, cell with vacuum): 12 min on 32 vCPUs (AMD EPYC).", "Together these used 80 vCPU-hours.", "These runs were for 3 cuts of its faces together."]}}